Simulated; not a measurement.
{"formula": "C8H5ClN2O2", "space_group": "P2_1/c", "property": "effective masses", "method": {"name": "r²SCAN+rVV10 without spin–orbit coupling or phonons, as the bare bands' conductivity masses, averaged over each edge's carriers at 300 K", "program": "The DFT code and BoltzTraP2 26.3.1"}, "notes": ["A carrier's mass is the harmonic mean over directions.", "The distance to the next band is the least at one k-point, among the states within 0.1 eV of the edge.", "A density-of-states mass gives the effective density of states at 300 K, and can lie under the conductivity mass where a band isn't parabolic.", "Values are capped at 50 mₑ. A heavier mass is only rough, and the interpolation's noise can make it far too light.", "Coordinates of k are in the reciprocal axes of the conventional cell.", "The remaining notes are on the crystal's structure and ground state.", "In a crystal of molecules, the gap in r²SCAN+rVV10 was typically 35 to 45% narrower than by G₀W₀ in our tests."], "structure": {"cell": {"a": 7.189, "b": 7.433, "c": 14.144, "beta": 93.24}, "sites": [["C", "4e", 0.0884, 0.2131, 0.4288], ["C", "4e", 0.1448, 0.1042, 0.8984], ["C", "4e", 0.2252, 0.1423, 0.0556], ["C", "4e", 0.2297, 0.0158, 0.9814], ["C", "4e", 0.2954, 0.1042, 0.1462], ["C", "4e", 0.305, 0.6542, 0.4979], ["C", "4e", 0.3703, 0.5668, 0.6627], ["C", "4e", 0.3742, 0.6914, 0.5897], ["H", "4e", 0.0906, 0.6326, 0.2281], ["H", "4e", 0.1024, 0.0932, 0.5631], ["H", "4e", 0.2875, 0.2004, 0.2034], ["H", "4e", 0.3085, 0.7535, 0.4422], ["H", "4e", 0.4246, 0.6039, 0.7328], ["O", "4e", 0.0058, 0.0955, 0.3805], ["O", "4e", 0.1447, 0.616, 0.294], ["N", "4e", 0.1019, 0.0564, 0.8123], ["N", "4e", 0.1396, 0.1998, 0.5221], ["Cl", "4e", 0.4696, 0.5974, 0.1145]], "relaxed_in": "r²SCAN+rVV10", "starting_structure": "a measured one from the Crystallography Open Database"}, "values": {"electron_mass_mₑ": 21, "electron_masses_by_direction_mₑ": {"along b": 9.3, "at 8° from the normal to the bc plane": 44, "at 8° from c": "over 50"}, "electron_density_of_states_mass_mₑ": 13, "effective_density_of_conduction_states_at_300_K_per_cm3": 1.2e+21, "conduction_bottom_at": "near k = (0.19, 0, 0.23)", "distance_to_the_next_conduction_band_eV": 0.0, "hole_mass_mₑ": 23, "hole_masses_by_direction_mₑ": {"along b": 13, "along a": 20, "normal to the ab plane": "over 50"}, "hole_density_of_states_mass_mₑ": 19, "effective_density_of_valence_states_at_300_K_per_cm3": 2.1e+21, "valence_top_at": "zone-boundary point k = (0.5, 0, 0)", "distance_to_the_next_valence_band_eV": 0.0}, "ground_state": {"method": "r²SCAN+rVV10", "program": "dft", "energy_above_hull_meV_per_atom": 342, "magnetic_order": "none"}, "notes_on_the_results": {"notes": ["Electrons, whose edge lies at a point near k = (0.19, 0, 0.23): 9.32 mₑ along b, 44.2 at 8° from the normal to the bc plane and 87 at 8° from c, with a harmonic mean of 21.2. Their density-of-states mass, with all bands and valleys, is 13.4 mₑ. At the edge's own wavevector, the next band lies 0.03 eV higher. Among the states within 0.1 eV of the edge, that vertical distance falls to zero.", "Holes, whose edge lies at the zone-boundary point k = (0.5, 0, 0): 13.4 mₑ along b, 19.9 along a and 310 normal to the ab plane, with a harmonic mean of 23.4. Their density-of-states mass, with all bands and valleys, is 19.2 mₑ. At the edge's own wavevector, the next band lies 0.02 eV lower. Among the states within 0.1 eV of the edge, that vertical distance falls to zero.", "The remaining notes are on the crystal's structure and ground state.", "Its volume ends 5% smaller than in the measured structure from which it began. The calculation leaves out thermal and zero-point expansion."], "on_the_method": {"known_error": "We have no test on crystals of molecules or on bands as narrow as its electrons' and holes', whose masses depend strongly on the functional, and whose real carriers often hop as small polarons."}}, "run_times": {"this_property": ["r²SCAN+rVV10 single point with band energies, 5 runs (72 atoms, 18 k-points): from 17 s (bands at 1 k-point) to 3.0 min (bands at 320 k-points) on 16 vCPUs (Intel Xeon), summing to 8.4 min.", "BoltzTraP2, band interpolation and Boltzmann transport (72 atoms, 8 bands, 169 irreducible k-points): 2 s on 4 vCPUs (AMD EPYC).", "Together these used 2.2 vCPU-hours."]}}